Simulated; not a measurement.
{"series": "The resistance of grain boundaries in V (bcc): the misorientation of the (111) twin, on other planes through [1-10]", "what_changes": "the plane's inclination to (111). A member keeps its usual name, which may be another description of the same boundary.", "about": "These values are gathered from the members' own records, and the series may have further members that aren't given here. A pair of members is compared in the methods that have both. The methods disagree on it if two put it in opposite orders, each by more than any stated margin, and it's otherwise too close to tell if one is within that margin. Signs are counted likewise. A percentage is null where the mean size is within the margin. Agreement between methods doesn't show that they're right.", "quantities": [{"quantity": "the specific resistance at 300 K, in fΩ m²", "methods_and_checks": ["The resistance leaves out the perfect crystals' ballistic one. This method missed its lab check. As a share of what measured polycrystals show for each boundary crossed, which is itself uncertain by up to twofold, the median resistance of clean coincidence boundaries was about 90% in Al, 20% in Cu and 20% in Ni. Against less certain measurements it was about 50% in Au and 80% in Mo. Aluminium's coherent twin resisted 9 times as much as in its one measurement, in each of two programs. Earlier studies by this method missed too, as real boundaries in bulk metals resisted more than the calculated ones."], "members": [{"member": "Σ3 (111)[1-10] symmetric tilt boundary, at 0.0°"}, {"member": "Σ3 (552)/(112)[1-10] asymmetric tilt boundary, at 19.5°"}, {"member": "Σ3 (110)/(114)[1-10] asymmetric tilt boundary, at 35.3°"}, {"member": "Σ3 (22-1)/(001)[1-10] asymmetric tilt boundary, at 54.7°"}, {"member": "Σ3 (55-4)/(-1-18)[1-10] asymmetric tilt boundary, at 64.8°"}, {"member": "Σ3 (112)[1-10] symmetric tilt boundary, at 90°"}]}]}